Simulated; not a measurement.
{"formula": "Fe22ZnC6", "space_group": "Fm-3m", "property": "magnetocrystalline anisotropy and orbital moments", "method": {"name": "r²SCAN with spin–orbit coupling, by second variation with a local stand-in for r²SCAN's exchange–correlation kernel in the spins' response", "program": "dft", "known_error": "We haven't tested its orbital moments against measurements."}, "notes": ["Orbital moments are means over a site's atoms, within atomic spheres, in second variation, and positive where parallel to the atom's spin.", "The finest k-mesh has 125 points, with 162 empty bands and a smearing of 0.1 eV.", "An element's sites are numbered as they come in the structure.", "The remaining notes are on the crystal's structure and ground state.", "r²SCAN puts the magnetic metals Cr, Fe and Co too low in energy beside many of their compounds, so one that has been made can seem unstable, most of all where that element is among its competing phases.", "r²SCAN can give a metal moments that are too large, or that the real one lacks, and can choose the wrong order."], "structure": {"cell": {"a": 10.527}, "sites": [["Fe", "8c", 0.25, 0.25, 0.25], ["Fe", "32f", 0.3838, 0.3838, 0.3838], ["Fe", "48h", 0, 0.1698, 0.1698], ["Zn", "4a", 0, 0, 0], ["C", "24e", 0.2791, 0, 0]], "relaxed_in": "r²SCAN", "starting_structure": "a calculated one from the Alexandria database"}, "values": {"anisotropy_constant_MJ_per_m3": null, "spin_magnetisation_T": 2.13, "orbital_moments_μB": {"spins along a": {"Fe1": 0.05, "Fe2": 0.051, "Fe3": 0.052}}}, "ground_state": {"method": "r²SCAN", "program": "dft", "energy_above_hull_meV_per_atom": 103, "magnetic_order": "ferromagnetic"}, "notes_on_the_results": {"notes": ["Spin–orbit coupling is added to the collinear state by second variation. In r²SCAN the spin moments within atomic spheres are Fe1 3.10, Fe2 2.19, Fe3 2.62, Zn −0.10, C −0.20 μB.", "The crystal and its order are cubic, so to second order in the coupling no direction is favoured. The fourth-order constant that is left isn't calculated. In a metal it is usually some hundredths of a MJ/m³, but can be much more where an atom has a large orbital moment."]}, "run_times": {"this_property": ["r²SCAN single point with force-theorem magnetic anisotropy (29 atoms, 5×5×5 k-mesh, spin-polarised): 3.3 min on 16 vCPUs (Intel Xeon)."]}}